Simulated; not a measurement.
{"formula": "Ca4CuGa", "space_group": "I422", "property": "relaxed structure and formation energy", "method": {"name": "r²SCAN", "program": "dft", "known_error": "On alloys and other crystals with few anions or none in our tests, it missed measured formation enthalpies by 0.05 eV per atom and volumes by 1.5% on average. Its competing phases and elements may have used any of our builds. Put on one zero, their energies agreed within 0.13 meV per atom in nine of ten, but about one magnetic run in fifty ended in another state."}, "notes": ["A learned potential took the relaxation's first steps, and DFT finished it. No distortion of lower symmetry was looked for, except any that an order of spins or orbitals brings, so the crystal may be unstable against one.", "The hull is built from a list of measured and predicted phases of these elements, in the same method. Most of those were relaxed by a learned potential and then loosely by DFT, which in a few left the potential's cell as it was.", "In our tests the cohesive energies of 22 transition metals missed by 0.4 eV per atom on average, and a compound carries its elements' errors in proportion.", "The states at the Fermi level are averaged over about 0.1 eV.", "The formation energy is relative to fcc Ca, fcc Cu and α-Ga.", "Our list of phases has no other structure of this formula, so none was compared."], "structure": {"cell": {"a": 7.368, "c": 6.589}, "sites": [["Ca", "8j", 0.3197, 0.8197, 0.25], ["Cu", "2a", 0, 0, 0], ["Ga", "2b", 0, 0, 0.5]], "relaxed_in": "r²SCAN", "before_relaxation": {"source": "a calculated one from the Alexandria database", "space_group": "I422", "cell": {"a": 7.45, "c": 6.477}, "sites": [["Ca", "8j", 0.3235, 0.8235, 0.25], ["Cu", "2a", 0, 0, 0], ["Ga", "2b", 0, 0, 0.5]]}}, "values": {"formation_energy_eV_per_atom": -0.165, "energy_above_hull_meV_per_atom": 87, "cohesive_energy_eV_per_atom": 2.68, "band_gap_eV": 0.0, "states_at_fermi_level_per_eV_per_atom": 0.83, "unenhanced_sommerfeld_coefficient_mJ_per_K2_per_mol_of_atoms": 1.96, "density_g_per_cm3": 2.73, "volume_Å3_per_atom": 29.81, "magnetic_order": "none", "dimensions_of_bonding": 3, "is_polar": false, "nearest_neighbours_Å": {"Ca–Cu": 3.17, "Ca–Ga": 3.17}, "neighbours": {"Ca": "2 Cu at 3.17 Å, 2 Ga at 3.17 Å and 7 Ca (2 at 3.60, 1 at 3.76 and 4 at 3.82 Å)", "Cu": "8 Ca at 3.17 Å and 2 Ga at 3.29 Å", "Ga": "8 Ca at 3.17 Å and 2 Cu at 3.29 Å"}, "lowest_mixture_of_other_formulas": [{"formula": "Ca28Ga11", "space_group": "Imm2", "share_of_atoms": 0.591, "formation_energy_eV_per_atom": -0.362, "structure_is_from": "the Materials Project"}, {"formula": "Ca2Cu", "space_group": "Pnma", "share_of_atoms": 0.227, "formation_energy_eV_per_atom": -0.084, "structure_is_from": "the Materials Project"}, {"formula": "CaCu", "space_group": "P2_1/m", "share_of_atoms": 0.182, "formation_energy_eV_per_atom": -0.108, "structure_is_from": "the Materials Project"}], "energy_above_that_mixture_meV_per_atom": 87}, "notes_on_the_results": {"notes": ["No moments survive from a start with parallel spins. The first, coarse run had moments, which died in the relaxation."]}, "run_times": {"relaxation_and_ground_state": ["The learned potential PET-MAD, first guess at the structure, which DFT may not use (6 atoms): 13 s on 4 vCPUs (AMD EPYC).", "r²SCAN single point, 4 runs (6 atoms): from 5 s (192 k-points, light settings) to 10 s (192 k-points, spin-polarised, light settings) on 4 vCPUs (AMD EPYC), summing to 32 s.", "r²SCAN relaxation, 3 runs (6 atoms, 5 steps): from 14 s (8×8×8 k-mesh) to 30 s (6×6×6 k-mesh, spin-polarised) on 16 vCPUs (Intel Xeon), summing to 65 s.", "r²SCAN single point with band energies (6 atoms, 256 k-points, bands at 146 k-points): 32 s on 4 vCPUs (Intel Xeon).", "Together these used 22 vCPU-minutes."]}}